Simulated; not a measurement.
{"formula": "BiIn2Te4", "space_group": "P4/nnc", "property": "Seebeck coefficient against doping and temperature", "of": {"carriers": "electrons"}, "method": {"name": "Boltzmann equation at a constant relaxation time, on r²SCAN's bands with spin–orbit coupling and without rVV10", "program": "The DFT code and BoltzTraP2 26.3.1", "known_error": "In our tests on 18 doped crystals with gaps under 1 eV in r²SCAN, it missed 76 measured coefficients by 24 μV/K in the median, and nine in ten by under 100. Our checks add no k-points between the lines that a note describes, so a value can occasionally be off by several times what they show, above all where many bands cross near an edge, as in a supercell."}, "notes": ["Each mass is that of one parabolic band with as many electrons and the same conductivity or Seebeck coefficient. Those are of the electrons alone, and count the undoped crystal's own among them.", "The values without an axis are for grains of all orientations side by side.", "While one sign of carrier conducts, the coefficient depends on how the relaxation time changes with energy, and not on its length. The second set of values has scattering in proportion to the density of states, which in doped crystals missed measurements by more, nearly always falling short, and sometimes had the wrong sign.", "The highest power factor is sought among the dopings of 10¹⁷ to 10²¹ per cm³ that give the coefficient the carriers' own sign, and leave the Fermi level within 0.5 eV of the gap.", "Doping only moves the Fermi level in the static crystal's bands, which is crude at 10²¹ per cm³. Phonon drag and polarons are left out, and whether the crystal can be so doped or so heated isn't calculated.", "The remaining notes are on the crystal's structure and ground state.", "Without spin–orbit coupling, the gap in r²SCAN+rVV10 of a compound of Pb, Bi or Po can be far wider than the real one, as it is in PbTe and Bi₂Te₃.", "With spin–orbit coupling a gap in r²SCAN+rVV10 is usually too narrow, so it needn't be nearer the real one than the gap without."], "caution": "Some of these results are doubtful; see the notes after them.", "structure": {"origin_choice": 2, "cell": {"a": 8.384, "c": 14.371}, "sites": [["Bi", "4e", 0.25, 0.25, 0.1386], ["In", "4c", 0.25, 0.75, 0.75], ["In", "4d", 0.25, 0.75, 0], ["Te", "16k", 0.0588, 0.5751, 0.1258]], "relaxed_in": "r²SCAN+rVV10", "starting_structure": "a guess, made by putting other elements into another crystal's structure, and relaxing or resizing it with learned potentials"}, "values": {"net_doping_per_cm3": [1e+18, 1e+19, 1e+20, 1e+21], "seebeck_coefficient_microvolt_per_K": {"300 K": [-666, -467, -268, -74], "600 K": [-700, -515, -316, -115], "900 K": [307, -439, -346, -150]}, "seebeck_coefficient_with_scattering_by_density_of_states_microvolt_per_K": {"300 K": [-671, -473, -277, -113], "600 K": [-688, -561, -365, -179], "900 K": [483, -310, -421, -236]}, "seebeck_coefficient_by_axis_microvolt_per_K": {"a": {"300 K": [-662, -463, -264, -68], "600 K": [-695, -510, -312, -111], "900 K": [344, -413, -333, -131]}, "c": {"300 K": [-690, -492, -294, -102], "600 K": [-732, -537, -338, -136], "900 K": [null, -561, -403, -220]}}, "conductivity_over_relaxation_time_1e18_per_ohm_m_s": {"300 K": [0.0069, 0.069, 0.66, 4.4], "600 K": [0.0047, 0.046, 0.45, 3.7], "900 K": [0.025, 0.042, 0.38, 3.3]}, "conductivity_over_relaxation_time_by_axis_1e18_per_ohm_m_s": {"a": {"300 K": [0.009, 0.09, 0.86, 5.5], "600 K": [0.0059, 0.058, 0.57, 4.5], "900 K": [0.035, 0.052, 0.46, 3.9]}, "c": {"300 K": [0.0027, 0.027, 0.26, 2.2], "600 K": [0.0022, 0.022, 0.21, 1.9], "900 K": [0.007, 0.022, 0.21, 2.0]}}, "undoped_seebeck_coefficient_microvolt_per_K": {"600 K": 660, "900 K": 448}, "undoped_seebeck_coefficient_with_scattering_by_density_of_states_microvolt_per_K": {"600 K": 799, "900 K": 517}, "undoped_seebeck_coefficient_by_axis_microvolt_per_K": {"a": {"600 K": 683, "900 K": 468}, "c": {"600 K": 320, "900 K": 202}}, "undoped_conductivity_over_relaxation_time_1e18_per_ohm_m_s": {"600 K": 0.0012, "900 K": 0.033}, "undoped_conductivity_over_relaxation_time_by_axis_1e18_per_ohm_m_s": {"a": {"600 K": 0.0016, "900 K": 0.046}, "c": {"600 K": 0.00022, "900 K": 0.0075}}, "undoped_carriers_of_each_sign_per_cm3": {"600 K": 3e+16, "900 K": 1.2e+18}, "fermi_level_above_the_conduction_band_bottom_eV": {"300 K": [-0.16, -0.1, -0.04, 0.05], "600 K": [-0.35, -0.24, -0.11, 0.03], "900 K": [-0.52, -0.38, -0.2, 0.01]}, "conductivity_mass_in_electron_masses": {"300 K": [4.1, 4.1, 4.2, 6.4], "600 K": [6.1, 6.1, 6.2, 7.7], "900 K": [7.4, 7.4, 7.5, 8.7]}, "seebeck_mass_in_electron_masses": {"300 K": [3.8, 3.8, 3.7, 2.5], "600 K": [2.7, 2.7, 2.7, 2.1], "900 K": [2.3, 2.3, 2.3, 2.0]}, "highest_power_factor_over_relaxation_time_1e10_W_per_m_K2_s": {"300 K": 5.5, "600 K": 6.4, "900 K": 7.7}, "doping_at_that_power_factor_per_cm3": {"300 K": 2e+20, "600 K": 4e+20, "900 K": 6e+20}, "seebeck_coefficient_at_that_power_factor_microvolt_per_K": {"300 K": -195, "600 K": -193, "900 K": -188}, "gap_of_these_bands_eV": 0.96}, "ground_state": {"method": "r²SCAN+rVV10", "program": "dft", "energy_above_hull_meV_per_atom": 0, "magnetic_order": "none"}, "notes_on_the_results": {"notes": ["The undoped crystal's own electrons and holes change the coefficient by 10 μV/K or more up to 10¹⁸ per cm³ at 600 K and up to 10¹⁹ at 900 K, and the second set's often at heavier doping and lower temperature too. Those values, of which some even have their sign reversed, hang on the gap, and on giving electrons and holes the same relaxation time. r²SCAN usually makes a gap too narrow. HSE06 gives these bands a gap of 1.17 eV.", "The bands have a gap of 0.96 eV, against a gap of 1.23 eV without spin–orbit coupling.", "The sums count the calculated bands' states within 1.2 eV of the band edges, with BoltzTraP2's limit on the Fermi function's argument (fd._FD_XMAX) set to 60. For the second set, our script finds the mean squared velocity at each energy in bins of 0.005 meV, on up to eight randomly shifted k-meshes.", "BoltzTraP2 interpolated the bands from 182 k-points that symmetry leaves distinct, and misses further points near the edges by about 1 meV. The crystal's lattice planes lie up to 14.4 Å apart, so each k-point near a band edge was put on a line of 12 across the zone, at right angles to those planes. As a check, the sums were repeated with lines of half as many, and with a Fourier series that is smoother from one line to the next, each time with other random shifts. That changes the given tables of Seebeck coefficients and conductivities by 5% or less, with a coefficient's size taken as at least 86 μV/K and at most 500. Any that it changes by over 5%, or doesn't give, is null, as is an axis's coefficient wherever its conductivity is. So is any mass or power factor that rests on one, or itself changes by over 10%, or whose best doping isn't settled.", "The undoped values hang on the gap, and the coefficient above all on the assumption that electrons and holes have the same relaxation time. At 600 K they hold only for a perfect crystal, since a real one's defects can outnumber so few carriers. At 300 K so few carriers cross the gap that they aren't given.", "The remaining notes are on the crystal's structure and ground state.", "The ground state's band edges weren't searched for again with spin–orbit coupling, so its gap with that may be too wide."]}, "run_times": {"this_property": ["r²SCAN single point (28 atoms, 8 k-points): 25 s on 4 vCPUs (AMD EPYC).", "r²SCAN single point (28 atoms, 75 k-points): 19 s on 16 vCPUs (AMD EPYC).", "r²SCAN single point with band energies, 4 runs (28 atoms, 8 k-points): from 20 s (bands at 12 k-points) to 42 s (bands at 46 k-points) on 16 vCPUs (AMD EPYC), summing to 1.9 min.", "r²SCAN+SOC single point with band energies, 3 runs (28 atoms, 8 k-points): from 93 s (bands at 12 k-points) to 3.6 min (bands at 36 k-points) on 16 vCPUs, summing to 7.7 min.", "r²SCAN+SOC single point with band energies (28 atoms, 8 k-points, bands at 83 k-points): 4.4 min on 16 vCPUs (Intel Xeon).", "BoltzTraP2, band interpolation and Boltzmann transport, 3 runs (28 atoms, 23 bands): from 10 s (134 irreducible k-points) to 11 s (182 irreducible k-points) on 4 vCPUs (AMD EPYC), summing to 31 s.", "Together these used 3.9 vCPU-hours."]}}